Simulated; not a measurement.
{"material": "amorphous SiO₂/largely crystalline HfO₂ with an oxide layer of 50% Ga and 50% Sn, at 3.6×10¹⁴ cations/cm²", "family": "thinner and thicker dipole layers between amorphous silica and largely crystalline hafnia", "design": {"dopant": "Sn", "codopant": "Ga", "share": 50, "cations": 4}, "added_cations_1e14_per_cm2": {"Ga": 1.81, "Sn": 1.81}, "method": "Learned potentials made this structure. NEP89 quenched the two films, and PET-MAD relaxed them, and then, with every mass set to 25 u, melted the middle of the stack at 5000 K, held it at 3200 K for 4.5 ps, cooled it to 1400 K in 9 ps and then to 100 K, and relaxed it. r²SCAN at 500 eV (PAW, Γ point, dipole correction) then relaxed it for up to 12 steps, towards 0.12 eV/Å. Atoms tagged 0 stayed where the potentials put them, and those tagged 2 moved as one body. The undoped stacks' and crystalline oxides' values were calculated beforehand in the DFT code, with the same PAW files. A threshold shift is the vacuum step of a blank, which is the same stack with a layer of HfO₂, less this stack's. The blank's layer has as many cations as this one. What HSE06 adds to the blank is taken from a blank with eight. No cell was tested for whether bonds still join the silica to the hafnia.", "check_against_measurements": "At this dose the method failed its check. With La, Al and Y, mean shifts from the blank were 0.165 V off, where predicting no shift gives 0.166, though the three came out in the measured order. From the stack with no layer, which wasn't the check's zero, they were 0.05 V off. The measured values were interpolated or scaled from other doses, and the other elements and quantities are unchecked at this one. No measured shift was compared for Ga. No measured shift was compared for Sn.", "limits": "There is no silicon channel, gate metal or fixed charge, and the layer was put at the interface by hand. The potentials have no explicit long-range electrostatics. PET-MAD's energies favour large dipoles more than r²SCAN's do, so it probably exaggerates differences between layers. The slab's free faces can set its gap. The melt's height is fixed by an assumed volume for each oxide, which the added thickness mostly repeats.", "note": "This is one small glass. Its step scatters from glass to glass by 0.6 to 1.2 V, depending on the layer, so only the mean of many is a prediction. A state's shares are as the DFT code divides it among the atoms, and another division would give other shares.", "zero_of_the_shifts": "The blank only adds HfO₂ to HfO₂, which should shift nothing, yet its vacuum step lies 0.21 ± 0.05 V from that of the stack with no layer, for an unknown cause. So the zero of these shifts is unsure by about that much, and those from the blank were mostly more negative than the measured ones.", "threshold_shift_of_all_cells_V": {"mean": 0.028, "standard_error": 0.079, "cells": 119, "mean_from_the_stack_with_no_layer": 0.277}, "r2SCAN": {"vacuum_step_hafnia_less_silica_eV": -1.232, "slab_gap_eV": 3.143, "highest_filled_state_shares": {"Si": 0.0, "O": 0.96, "Hf": 0.04, "Ga": 0.0, "Sn": 0.0}, "lowest_empty_state_shares": {"Si": 0.04, "O": 0.56, "Hf": 0.04, "Ga": 0.0, "Sn": 0.36}, "threshold_shift_V": -0.423, "largest_force_left_eV_per_angstrom": 0.083, "dopants": {"Ga": {"effective_coordination_number": 4.7, "oxygen_bond_angstrom": 1.914, "share_of_its_oxygens_on_Si": 0.0, "share_of_its_oxygens_on_Hf": 1.0}, "Sn": {"effective_coordination_number": 3.94, "oxygen_bond_angstrom": 1.962, "share_of_its_oxygens_on_Si": 0.5, "share_of_its_oxygens_on_Hf": 0.62}}, "Si_O_Si_bridges": 42, "oxygens_on_one_Si": 12, "O_O_bonds": 0}, "structure_from_the_learned_potentials": {"cell_angstrom": [10.5, 10.5, 28.0], "elements": "Si O O Si O O Si O O O O O O O O O O O Si Si O Si O O O O Si Si O O Si O O Si Si O Si O Si Si O O O O Si Si O O O O O O O Si Si O O O Si Si Si O O Si O O O Si O O O Si O O O O Hf O O O O Hf O O O O Hf O O O O O O Hf O Hf O O Hf O O O O Hf Hf Hf Hf Hf O Hf Hf Hf Hf O Hf Hf Hf O Hf O O O O Hf O Hf O O O O O O O O O O Hf O O Hf O Hf O O O Ga Ga O O Sn Sn O O O O", "tags": "00100110100011011001000010011011101100100111100001101101110010010111010111121121111211222212122221221222112121112122112211122111221212221122211211111111111", "positions_angstrom": [[9.808, 4.388, 6.244], [6.827, 3.411, 8.038], [2.11, 1.141, 14.387], [0.954, 9.727, 6.691], [6.502, 7.398, 5.695], [6.242, 4.685, 10.252], [3.052, 4.552, 9.483], [2.878, 5.903, 8.6], [8.542, 7.437, 10.052], [0.759, 0.532, 5.706], [5.803, 4.938, 6.247], [9.678, 7.114, 7.699], [8.399, 6.383, 12.446], [1.732, 3.539, 13.55], [9.866, 4.404, 7.859], [2.962, 8.398, 9.318], [10.226, 2.591, 10.196], [4.779, 7.23, 7.532], [6.358, 0.833, 6.679], [10.356, 1.021, 10.662], [8.28, 4.0, 5.85], [10.03, 7.358, 6.136], [0.396, 3.266, 5.751], [7.738, 0.859, 7.578], [9.862, 4.754, 14.546], [0.888, 8.255, 6.01], [6.811, 3.658, 6.441], [6.806, 10.01, 13.58], [3.759, 2.032, 12.294], [4.859, 0.7, 7.396], [10.427, 3.997, 9.395], [4.982, 6.985, 10.083], [6.032, 3.222, 12.808], [3.263, 0.778, 7.83], [5.824, 3.403, 9.347], [3.685, 4.958, 10.971], [3.914, 7.117, 8.876], [10.159, 9.804, 7.713], [5.419, 1.953, 12.011], [6.037, 6.415, 6.891], [4.265, 3.652, 8.857], [3.893, 2.572, 17.72], [5.783, 2.143, 10.411], [1.569, 3.978, 9.457], [5.185, 5.662, 10.98], [0.844, 1.93, 6.556], [7.196, 6.24, 8.049], [6.655, 10.052, 5.698], [10.175, 5.834, 5.569], [1.033, 10.463, 10.141], [10.453, 10.251, 16.128], [2.39, 1.992, 7.119], [2.753, 9.294, 11.692], [2.893, 2.347, 13.625], [7.415, 8.677, 6.093], [10.403, 0.989, 12.259], [9.72, 5.094, 10.379], [3.356, 0.538, 9.455], [9.21, 0.554, 8.225], [8.287, 7.394, 8.468], [9.357, 6.492, 11.119], [6.299, 2.237, 5.835], [8.869, 8.301, 5.448], [2.53, 9.776, 10.12], [10.222, 1.77, 7.756], [3.918, 5.352, 14.105], [5.984, 0.52, 12.566], [7.007, 6.87, 13.17], [7.6, 8.695, 7.735], [9.061, 0.428, 9.829], [2.43, 9.941, 7.359], [0.595, 3.748, 14.696], [10.218, 2.424, 15.081], [3.962, 2.701, 14.86], [9.628, 0.411, 18.921], [6.329, 9.052, 22.54], [0.977, 8.445, 15.819], [4.659, 5.299, 16.619], [2.831, 9.055, 22.542], [7.77, 0.917, 16.767], [8.208, 5.562, 16.988], [3.099, 1.331, 16.278], [7.798, 8.104, 17.298], [4.576, 6.649, 20.538], [10.355, 6.865, 16.119], [0.436, 9.166, 13.907], [4.574, 2.652, 22.114], [9.827, 6.613, 22.499], [1.078, 9.374, 20.729], [2.828, 3.8, 22.552], [6.26, 2.838, 18.671], [6.325, 1.359, 22.485], [6.702, 6.258, 14.691], [2.828, 10.489, 21.009], [1.07, 1.404, 20.529], [6.33, 10.49, 21.012], [4.574, 1.399, 20.529], [2.011, 7.19, 14.304], [9.829, 10.494, 21.015], [9.829, 9.057, 22.547], [10.275, 5.32, 18.76], [4.579, 9.372, 20.723], [8.078, 1.403, 20.533], [4.579, 7.906, 22.119], [10.146, 0.54, 14.205], [0.817, 10.485, 18.042], [1.075, 2.652, 22.119], [2.838, 5.846, 15.646], [6.322, 3.8, 22.542], [8.079, 1.76, 18.484], [9.535, 7.011, 17.844], [0.99, 3.809, 18.254], [8.081, 7.906, 22.12], [6.481, 0.147, 18.902], [6.326, 5.24, 21.018], [2.826, 5.241, 21.025], [6.412, 6.544, 16.998], [6.074, 9.806, 15.001], [1.078, 7.908, 22.124], [9.826, 1.361, 22.49], [4.705, 0.278, 17.082], [2.42, 9.897, 16.396], [6.172, 5.584, 18.751], [9.828, 5.243, 21.026], [8.081, 6.652, 20.537], [8.665, 3.931, 15.981], [0.387, 8.51, 17.97], [2.764, 10.13, 18.869], [8.078, 4.126, 20.732], [8.082, 9.374, 20.727], [9.434, 3.099, 17.704], [2.828, 6.613, 22.495], [5.245, 8.186, 17.387], [2.824, 1.358, 22.48], [1.077, 4.127, 20.737], [6.331, 6.61, 22.49], [6.623, 9.809, 16.904], [1.461, 1.889, 17.446], [4.573, 4.123, 20.727], [8.076, 2.654, 22.119], [9.825, 3.803, 22.551], [4.691, 4.271, 18.407], [2.655, 7.426, 16.827], [1.074, 6.654, 20.541], [8.286, 0.094, 13.86], [3.583, 8.955, 17.598], [5.036, 1.359, 18.632], [2.717, 4.739, 18.795], [6.832, 3.523, 15.582], [1.49, 8.134, 12.625], [5.495, 4.271, 14.39], [5.78, 6.115, 12.391], [6.906, 8.472, 12.989], [0.294, 7.156, 11.478], [1.45, 4.306, 16.107]]}, "structure_after_r2SCAN": {"cell_angstrom": [10.5, 10.5, 28.0], "elements": "Si O O Si O O Si O O O O O O O O O O O Si Si O Si O O O O Si Si O O Si O O Si Si O Si O Si Si O O O O Si Si O O O O O O O Si Si O O O Si Si Si O O Si O O O Si O O O Si O O O O Hf O O O O Hf O O O O Hf O O O O O O Hf O Hf O O Hf O O O O Hf Hf Hf Hf Hf O Hf Hf Hf Hf O Hf Hf Hf O Hf O O O O Hf O Hf O O O O O O O O O O Hf O O Hf O Hf O O O Ga Ga O O Sn Sn O O O O", "tags": "00100110100011011001000010011011101100100111100001101101110010010111010111121121111211222212122221221222112121112122112211122111221212221122211211111111111", "positions_angstrom": [[9.808, 4.388, 6.244], [6.827, 3.411, 8.038], [2.175, 1.194, 14.229], [0.954, 9.727, 6.691], [6.502, 7.398, 5.695], [6.242, 4.684, 10.212], [3.057, 4.551, 9.481], [2.878, 5.903, 8.6], [8.552, 7.454, 10.043], [0.759, 0.532, 5.706], [5.803, 4.938, 6.247], [9.678, 7.114, 7.699], [8.487, 6.406, 12.41], [1.813, 3.573, 13.299], [9.866, 4.404, 7.859], [2.967, 8.404, 9.296], [10.213, 2.609, 10.166], [4.779, 7.23, 7.532], [6.358, 0.833, 6.679], [10.394, 1.041, 10.609], [8.28, 4.0, 5.85], [10.03, 7.358, 6.136], [0.396, 3.266, 5.751], [7.738, 0.859, 7.578], [10.02, 4.874, 14.315], [0.888, 8.255, 6.01], [6.811, 3.658, 6.441], [6.883, 10.012, 13.374], [3.793, 2.007, 12.092], [4.859, 0.7, 7.396], [10.443, 4.01, 9.38], [4.969, 6.995, 10.095], [6.053, 3.212, 12.649], [3.263, 0.778, 7.83], [5.826, 3.405, 9.316], [3.698, 4.958, 10.964], [3.914, 7.117, 8.876], [10.159, 9.804, 7.713], [5.452, 1.931, 11.871], [6.037, 6.415, 6.891], [4.265, 3.652, 8.857], [4.063, 2.696, 17.454], [5.843, 2.1, 10.289], [1.583, 3.96, 9.434], [5.2, 5.656, 10.956], [0.844, 1.93, 6.556], [7.196, 6.24, 8.049], [6.655, 10.052, 5.698], [10.175, 5.834, 5.569], [1.049, 10.469, 10.064], [10.598, 10.342, 15.982], [2.39, 1.992, 7.119], [2.801, 9.365, 11.644], [2.939, 2.368, 13.412], [7.415, 8.677, 6.093], [10.534, 1.042, 12.192], [9.762, 5.118, 10.356], [3.381, 0.559, 9.443], [9.21, 0.554, 8.225], [8.287, 7.394, 8.468], [9.416, 6.522, 11.076], [6.299, 2.237, 5.835], [8.869, 8.301, 5.448], [2.547, 9.797, 10.074], [10.222, 1.77, 7.756], [3.953, 5.405, 13.949], [6.005, 0.509, 12.419], [7.085, 6.941, 13.056], [7.6, 8.695, 7.735], [9.077, 0.43, 9.829], [2.43, 9.941, 7.359], [0.718, 3.824, 14.473], [10.297, 2.531, 14.866], [4.043, 2.75, 14.618], [9.805, 0.564, 18.67], [6.521, 9.221, 22.27], [1.127, 8.538, 15.676], [4.805, 5.408, 16.404], [3.023, 9.224, 22.272], [7.955, 1.027, 16.476], [8.372, 5.688, 16.753], [3.233, 1.424, 16.076], [7.982, 8.218, 17.06], [4.767, 6.818, 20.268], [10.621, 6.874, 15.994], [0.457, 9.198, 13.78], [4.766, 2.82, 21.844], [10.019, 6.782, 22.229], [1.269, 9.543, 20.459], [3.019, 3.969, 22.282], [6.447, 2.952, 18.373], [6.517, 1.527, 22.215], [6.792, 6.459, 14.598], [3.02, 10.658, 20.738], [1.262, 1.572, 20.259], [6.521, 10.658, 20.742], [4.765, 1.568, 20.258], [2.177, 7.314, 14.171], [10.021, 10.662, 20.745], [10.021, 9.226, 22.277], [10.428, 5.41, 18.55], [4.77, 9.541, 20.453], [8.27, 1.571, 20.263], [4.771, 8.074, 21.848], [10.186, 0.598, 14.106], [1.01, 10.572, 17.869], [1.267, 2.82, 21.849], [2.948, 5.95, 15.524], [6.514, 3.969, 22.272], [8.268, 1.88, 18.2], [9.683, 7.092, 17.655], [1.148, 3.896, 18.042], [8.272, 8.074, 21.849], [6.667, 0.283, 18.64], [6.518, 5.409, 20.748], [3.018, 5.41, 20.754], [6.57, 6.673, 16.75], [6.204, 9.758, 14.807], [1.27, 8.076, 21.854], [10.017, 1.53, 22.219], [4.889, 0.396, 16.808], [2.562, 9.993, 16.21], [6.358, 5.684, 18.511], [10.019, 5.412, 20.755], [8.273, 6.82, 20.267], [8.798, 4.07, 15.724], [0.52, 8.611, 17.789], [2.994, 10.286, 18.629], [8.27, 4.294, 20.462], [8.274, 9.543, 20.456], [9.585, 3.234, 17.439], [3.02, 6.781, 22.225], [5.436, 8.311, 17.208], [3.015, 1.527, 22.21], [1.269, 4.296, 20.467], [6.523, 6.778, 22.219], [6.816, 9.909, 16.674], [1.617, 1.981, 17.258], [4.765, 4.291, 20.457], [8.268, 2.823, 21.849], [10.017, 3.971, 22.281], [4.877, 4.382, 18.175], [2.844, 7.548, 16.683], [1.265, 6.823, 20.271], [8.354, 0.118, 13.643], [3.782, 9.074, 17.38], [5.217, 1.484, 18.348], [2.881, 4.848, 18.513], [6.958, 3.679, 15.317], [1.54, 8.183, 12.52], [5.513, 4.305, 14.191], [5.88, 6.071, 12.346], [6.965, 8.511, 12.714], [0.361, 7.199, 11.374], [1.586, 4.358, 15.876]]}, "run_times": ["melt and quench of 2 cells with the learned potential PET-MAD, 64 runs (155 atoms): 1,915 to 4,981 s each on 4 vCPUs (AMD EPYC, Intel Xeon).", "r²SCAN relaxation, 128 runs (155 atoms): 108 to 999 s each on 16 vCPUs (AMD EPYC, Intel Xeon).", "HSE06 single point, 4 runs (155 atoms): 549 to 798 s each on 16 vCPUs (AMD EPYC, Intel Xeon)."]}